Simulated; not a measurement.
{"formula": "Ba2Au6Sn3", "space_group": "P-62m", "property": "orbital make-up of the electronic states", "method": {"name": "r²SCAN, with Löwdin's projections of the states", "program": "our DFT code", "known_error": "In our tests on 61 crystals, our DFT code and VASP agreed within 0.05 eV on a centre and 1 point on a share nine times in ten, but another choice of orbitals often changes a share by 10 to 60% of itself, and typically moves a centre by 0.1 eV, or by 0.3 for an early metal's d and 0.7 for a metal's p."}, "notes": ["Our DFT code projects the states on free atoms' orbitals, made orthogonal by Löwdin's method, and our own script averages over energy, so counts and shares are approximate.", "A shell's centre is the mean energy of the middle 80% of its filled states, over all its element's atoms, and its marks are the means around their 10% and 90% points. Its count includes its share of the bonds, so a formally empty shell has one too.", "Energies are from the Fermi level, and states are counted down to −12 eV, or −17 for Ba 5p, Sn 5s and Sn 5p. A shell may have gaps between its marks, so its centre is a mean and needn't be a level. Weight in a distant band can pull a mark far out, and the centre too.", "Densities of states are of both spins, and are converged to about 5%, except beside narrow peaks and in dips. Those at the Fermi level are averaged over about 0.1 eV, so beside a steep edge they take in its tail.", "The rest of the states lies in shells that aren't named, such as most elements' outer s, or in no orbital, as between the atoms. Most metals' empty p shells aren't projected on, so their neighbours' counts and shares take in part of that weight.", "The empty d shell of Ba is projected on for the shares, and not for the counts.", "The d shell of Ba is wide enough to take in part of the neighbours' states, so its weight at the Fermi level can be too high.", "These states are calculated without spin–orbit coupling, which would split Au 5d, Ba 5p and Sn 5p."], "structure": {"cell": {"a": 8.245, "c": 4.956}, "sites": [["Ba", "2c", "1/3", "2/3", 0], ["Au", "3f", 0.1977, 0, 0], ["Au", "3g", 0.6592, 0, 0.5], ["Sn", "3g", 0.3282, 0, 0.5]], "relaxed_in": "r²SCAN", "starting_structure": "a calculated one from the Alexandria database"}, "values": {"filled_shells": {"Ba 5p": {"electrons_per_atom": 6.0, "centre_eV": -13.86, "lower_mark_eV": -14.0, "upper_mark_eV": -13.5}, "Au 5d": {"electrons_per_atom": 9.7, "centre_eV": -4.49, "lower_mark_eV": -5.5, "upper_mark_eV": -3.3}, "Sn 5s": {"electrons_per_atom": 1.6, "centre_eV": -7.53, "lower_mark_eV": -9.2, "upper_mark_eV": -2.0}, "Sn 5p": {"electrons_per_atom": 3.2, "centre_eV": -2.98, "lower_mark_eV": -5.7, "upper_mark_eV": -0.4}}, "states_at_the_fermi_level_per_eV_per_atom": 0.43, "mean_states_per_eV_per_atom_in_ranges_from_the_fermi_level": {"−1.5 to 0 eV": 0.37, "−0.3 to 0 eV": 0.39, "0 to 0.3 eV": 0.43, "0 to 1.5 eV": 0.4}, "shares_at_the_fermi_level_percent": {"Sn 5p": 42, "Ba 5d": 17, "Au 5d": 11, "Sn 5s": 3, "the rest": 27}, "states_at_the_fermi_level_per_eV_per_atom_of_its_element": {"Ba 5d": 0.41, "Au 5d": 0.083, "Sn 5s": 0.052, "Sn 5p": 0.66}}, "ground_state": {"method": "r²SCAN", "program": "our DFT code", "energy_above_hull_meV_per_atom": 55, "magnetic_order": "none"}, "notes_on_the_results": {"notes": ["Within 1.5 eV of the Fermi level the density of states, per eV and atom and averaged over about 0.1 eV, is highest (0.48) at +0.35 eV. Within 1.5 eV of the Fermi level it is lowest (0.30) at −1.05 eV."]}, "run_times": {"this_property": ["Our DFT code, r²SCAN single point with density of states, 2 runs (11 atoms, 175 k-points, 1,053-point k-mesh for the density of states): 26 to 28 s each on 16 vCPUs (AMD EPYC).", "Of these, the runs added for the analysis of the shells (methods run: r²SCAN) used 7.5 vCPU-minutes.", "Of these, the runs added for the analysis of the Fermi level (methods run: r²SCAN) used 6.9 vCPU-minutes.", "A calculation may also rest on runs that weren't added for it."]}}